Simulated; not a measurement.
{"formula": "PdTe2", "space_group": "Cmce", "property": "orbital make-up of the electronic states", "method": {"name": "r²SCAN+rVV10, with Löwdin's projections of the states", "program": "our DFT code", "known_error": "In our tests on 61 crystals, our DFT code and VASP agreed within 0.05 eV on a centre and 1 point on a share nine times in ten, but another choice of orbitals often changes a share by 10 to 60% of itself, and typically moves a centre by 0.1 eV, or by 0.3 for an early metal's d and 0.7 for a metal's p."}, "notes": ["Our DFT code projects the states on free atoms' orbitals, made orthogonal by Löwdin's method, and our own script averages over energy, so counts and shares are approximate.", "A shell's centre is the mean energy of the middle 80% of its filled states, over all its element's atoms, and its marks are the means around their 10% and 90% points. Its count includes its share of the bonds, so a formally empty shell has one too.", "Energies are from the Fermi level, and states are counted down to −12 eV, or −17 for Te 5s and Te 5p. A shell may have gaps between its marks, so its centre is a mean and needn't be a level. Weight in a distant band can pull a mark far out, and the centre too.", "Densities of states are of both spins, and are converged to about 5%, except beside narrow peaks and in dips. Those at the Fermi level are averaged over about 0.1 eV, so beside a steep edge they take in its tail.", "The rest of the states lies in shells that aren't named, such as most elements' outer s, or in no orbital, as between the atoms. Most metals' empty p shells aren't projected on, so their neighbours' counts and shares take in part of that weight.", "These states are calculated without spin–orbit coupling, which would split Te 5p."], "values": {"filled_shells": {"Pd 4d": {"electrons_per_atom": 9.1, "centre_eV": -3.96, "lower_mark_eV": -5.4, "upper_mark_eV": -2.3}, "Te 5s": {"electrons_per_atom": 1.9, "centre_eV": -11.72, "lower_mark_eV": -12.8, "upper_mark_eV": -6.9}, "Te 5p": {"electrons_per_atom": 4.1, "centre_eV": -3.41, "lower_mark_eV": -5.8, "upper_mark_eV": -0.9}}, "states_at_the_fermi_level_per_eV_per_atom": 0.45, "mean_states_per_eV_per_atom_in_ranges_from_the_fermi_level": {"−1.5 to 0 eV": 0.46, "−0.3 to 0 eV": 0.34, "0 to 0.3 eV": 0.58, "0 to 1.5 eV": 0.66}, "shares_at_the_fermi_level_percent": {"Te 5p": 69, "Pd 4d": 22, "Te 5s": 4, "the rest": 4}, "states_at_the_fermi_level_per_eV_per_atom_of_its_element": {"Pd 4d": 0.3, "Te 5s": 0.029, "Te 5p": 0.47}}, "structure": {"cell": {"a": 4.021, "b": 6.96, "c": 11.028}, "sites": [["Pd", "4a", 0, 0, 0], ["Te", "8f", 0, 0.1714, 0.3744]], "relaxed_in": "r²SCAN+rVV10", "starting_structure": "a calculated one from the Alexandria database"}, "ground_state": {"method": "r²SCAN+rVV10", "program": "our DFT code", "energy_above_hull_meV_per_atom": 37, "magnetic_order": "none"}, "notes_on_the_results": {"notes": ["Within 1.5 eV of the Fermi level the density of states, per eV and atom and averaged over about 0.1 eV, is highest (0.92) at +1.40 eV. Within 1.5 eV of the Fermi level it is lowest (0.28) at −0.45 eV.", "The remaining notes are on the crystal's structure and ground state.", "The crystal lies 37 meV per atom above another structure of this formula, a measured one (COD 2004955) in space group P-3m1."]}, "run_times": {"this_property": ["Our DFT code, r²SCAN+rVV10 single point with density of states (6 atoms, 400 k-points, 2,166-point k-mesh for the density of states): 21 s on 16 vCPUs (AMD EPYC)."]}}